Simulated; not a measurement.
{"formula": "MnSe", "space_group": "F-43m", "property": "electronic permittivity and Born charges", "method": {"name": "HSE06 perturbation theory, with the ions held, on the structure from r²SCAN, in its magnetic order and averaged over that order's domains", "program": "dft", "known_error": "In our tests of HSE06 on 15 magnetic insulators, beside four in which it gave no value or didn't finish, the electronic permittivity was typically 6% from the measured one, and no crystal's mean error was much over 10%, except in two compounds of Eu, whose values were 20 and 51% too high."}, "notes": ["The indices and the reflectance, at normal incidence, hold well below the gap and above the vibrations, and the polarisability is by Clausius and Mossotti's relation.", "The structure's stability wasn't tested in HSE06.", "The remaining notes are on the crystal's structure and ground state.", "r²SCAN can choose the wrong magnetic order, or give one to a crystal that really has none."], "caution": "The crystal's structure or ground state is in some doubt; see the notes after the results.", "values": {"electronic_permittivity": 5.39, "refractive_index": 2.32, "principal_refractive_indices": [2.321, 2.321, 2.321], "birefringence": 0.0, "reflectance_below_the_gap": 0.158, "electronic_polarisability_Å3_per_formula_unit": 7.06, "electronic_permittivity_tensor": [[5.39, 0, 0], [0, 5.39, 0], [0, 0, 5.39]], "born_charges_e": [{"site": "Mn", "mean": 1.9}, {"site": "Se", "mean": -1.9}]}, "measured": ["Measured on MnSe (α, Fm-3m): electronic permittivity 8 (between 0.1 and 1.0 eV, infrared reflectivity dispersion analysis).", "Measured on MnSe (Fm-3m): refractive index 2.83 (long-wavelength limit, n infinity)."], "structure": {"cell": {"a": 5.841}, "sites": [["Mn", "4a", 0, 0, 0], ["Se", "4c", 0.25, 0.25, 0.25]], "relaxed_in": "r²SCAN", "starting_structure": "a measured one from the Crystallography Open Database"}, "ground_state": {"method": "r²SCAN", "program": "dft", "energy_above_hull_meV_per_atom": 0, "magnetic_order": "antiferromagnetic"}, "notes_on_the_results": {"notes": ["The remaining notes are on the crystal's structure and ground state.", "In its magnetic order, a distortion strains the crystal by up to 0.4%, which is averaged out in the structure that is given.", "Without a U, the gap in r²SCAN of a compound with moments on an open d shell can be several times too narrow."]}, "run_times": {"this_property": ["HSE06 single point (8 atoms, 3×3×3 k-mesh, spin-polarised): 22 s on 16 vCPUs (AMD EPYC).", "HSE06 DFPT permittivity and Born charges with their ground state (8 atoms, 3×3×3 k-mesh, further k-points of its own for the field's response, spin-polarised): 2.2 min on 32 vCPUs (AMD EPYC).", "Together these used 76 vCPU-minutes."]}}